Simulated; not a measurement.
{"formula": "In2GeIBrCl2", "space_group": "I4mm", "property": "relaxed structure and formation energy", "method": {"name": "r²SCAN+rVV10", "program": "dft"}, "notes": ["A learned potential took the relaxation's first steps, and DFT finished it. No distortion of lower symmetry was looked for, except any that an order of spins or orbitals brings, so the crystal may be unstable against one.", "The values with spin–orbit coupling rest on a further run, with no atom moved. All the others leave it out.", "The hull is built from a list of measured and predicted phases of these elements, in the same method. Most of those were relaxed by a learned potential and then loosely by DFT, which in a few left the potential's cell as it was.", "A label such as In1 counts that element's sites, in the structure's order.", "Our list of phases has no other structure of this formula, so none was compared.", "The gap of a halide in r²SCAN+rVV10 is typically 25 to 35% too narrow, by our tests."], "values": {"formation_energy_eV_per_atom": -0.73, "energy_above_hull_meV_per_atom": 168, "cohesive_energy_eV_per_atom": 2.86, "band_gap_eV": 1.48, "gap_is_direct": true, "least_direct_gap_eV": 1.48, "density_g_per_cm3": 4.34, "volume_Å3_per_atom": 31.74, "magnetic_order": "none", "formation_energy_with_spin_orbit_eV_per_atom": -0.721, "band_gap_with_spin_orbit_eV": 1.42, "least_direct_gap_with_spin_orbit_eV": 1.42, "dimensions_of_bonding": 3, "is_polar": true, "nearest_neighbours_Å": {"Ge–Cl": 2.57, "Ge–Br": 2.77, "Ge–I": 3.02, "In–Br": 3.09, "In–Cl": 3.31}, "neighbours": {"In1": "4 Cl at 3.31 Å and 1 I at 3.33 Å", "In2": "1 Br at 3.09 Å and 4 I at 3.66 Å", "Ge": "4 Cl at 2.57 Å, 1 Br at 2.77 Å and 1 I at 3.02 Å [GeCl₄BrI octahedron]", "I": "1 Ge at 3.02 Å and 5 In (1 at 3.33 and 4 at 3.66 Å)", "Br": "1 Ge at 2.77 Å and 1 In at 3.09 Å (Ge–Br–In 180°)", "Cl": "2 Ge at 2.57 Å (179° apart) and 2 In at 3.31 Å"}, "lowest_mixture_of_other_formulas": [{"formula": "InCl3", "space_group": "C2/m", "share_of_atoms": 0.381, "formation_energy_eV_per_atom": -1.461, "structure_is_by_analogy": true}, {"formula": "InI", "space_group": "Cmcm", "share_of_atoms": 0.286, "formation_energy_eV_per_atom": -0.522, "structure_is_from": "the Materials Project"}, {"formula": "InBr3", "space_group": "C2/m", "share_of_atoms": 0.191, "formation_energy_eV_per_atom": -1.007, "structure_is_from": "the Materials Project"}, {"formula": "Ge", "share_of_atoms": 0.143}], "energy_above_that_mixture_meV_per_atom": 168}, "structure": {"cell": {"a": 5.131, "c": 16.875}, "sites": [["In", "2a", 0, 0, 0], ["In", "2a", 0, 0, 0.276], ["Ge", "2a", 0, 0, 0.6233], ["I", "2a", 0, 0, 0.8025], ["Br", "2a", 0, 0, 0.4592], ["Cl", "4b", 0, 0.5, 0.1244]], "relaxed_in": "r²SCAN+rVV10", "before_relaxation": {"source": "a calculated one from the Open Quantum Materials Database", "space_group": "I4mm", "cell": {"a": 5.21, "c": 17.191}, "sites": [["In", "2a", 0, 0, 0], ["In", "2a", 0, 0, 0.2773], ["Ge", "2a", 0, 0, 0.6267], ["I", "2a", 0, 0, 0.8073], ["Br", "2a", 0, 0, 0.4669], ["Cl", "4b", 0, 0.5, 0.1306]]}}, "notes_on_the_results": {"notes": ["Through its 1 I and 4 Cl, In1 shares edges with 4 Ge, and corners with 8 In (In–Cl/I–In 97 to 101°) and 1 Ge. Through its 4 I and 1 Br, In2 shares edges with 4 In, and corners with 8 In (In–I–In 97 to 166°) and 5 Ge. Through its 1 I, 1 Br and 4 Cl, Ge shares edges with 4 In, and corners with 6 In and 4 Ge (Ge–Cl–Ge 179°).", "The formation energy is relative to fcc In, diamond Ge, solid I₂, solid Br₂ and Cl₂ molecules.", "No moments survive from a start with parallel spins.", "The band gap is direct, at the zone-boundary point k = (0.5, 0.5, 0). Here k is in the reciprocal axes of the conventional cell."], "on_the_method": {"known_error": "On compounds with a large volume per atom in our tests, it missed measured formation enthalpies by 0.06 eV per atom and volumes by 1.7% on average. Its competing phases and elements may have used any of our builds. Put on one zero, their energies agreed within 0.13 meV per atom in nine of ten, but about one magnetic run in fifty ended in another state."}}, "run_times": {"relaxation_and_ground_state": ["The learned potential PET-MAD, first guess at the structure, which DFT may not use (7 atoms): 13 s on 4 vCPUs (AMD EPYC).", "r²SCAN+rVV10 single point, 2 runs (7 atoms): 6 s (32 k-points) and 14 s (75 k-points, spin-polarised) on 4 vCPUs (Intel Xeon).", "r²SCAN+rVV10 relaxation (7 atoms, 75 k-points, 8 steps): 20 s on 4 vCPUs (Intel Xeon).", "r²SCAN+rVV10 relaxation (7 atoms, 200 k-points, 5 steps): 11 s on 16 vCPUs (Intel Xeon).", "r²SCAN+rVV10 single point with band energies, 2 runs (7 atoms, 75 k-points): 9 s (bands at 15 k-points) and 15 s (bands at 50 k-points) on 4 vCPUs (Intel Xeon).", "r²SCAN+rVV10+SOC single point with band energies (7 atoms, 32 k-points, bands at 8 k-points): 15 s on 4 vCPUs (Intel Xeon).", "Together these used 9.1 vCPU-minutes."]}}